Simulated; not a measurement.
{"fragment": "SiHI2", "formula": "SiHI2", "covered_by": "CO*, 6 in the cell, or 6.2 a nm²", "face": "CsCl-type RuSi(110)", "about": "Part of a network of reactions for the thermal atomic layer deposition of RuSi on itself. The slab was cut from the crystal at rev-vdW-DF2's lattice (a = 2.931 Å), and is 6.3 Å thick, with its lowest 50% of atoms held and Ru and Si outermost. In rev-vdW-DF2 it had the lowest surface energy of 8 endings of 5 low-index faces that aren't polar, each in its smallest cell, at chemical potentials midway between those of the film's equilibria with its two neighbouring solids. In rev-vdW-DF2's tests of this slab with Cl, CO and an adatom, a finer k-mesh than the energies' moved an energy of adsorption by up to 0.03 eV (1.5%), a wider cell (where the site was the same) by 0.02 eV (1.1%), and more held layers by 0.04 eV (2.2%), where the percentages are of those energies' mean size. The film is taken to be this form of the crystal, though it may grow in another, or be amorphous.", "method": "Plane-wave PAW DFT in our DFT code. rev-vdW-DF2 made the structures and vibrations, from starts that learned potentials proposed, and r²SCAN+rVV10, optB88-vdW and RPBE are single points on those structures. optB88-vdW is close kin to rev-vdW-DF2, so their agreement shows little. RPBE has no dispersion, so it binds large fragments too weakly, to the slab and to each other. A star marks what is adsorbed. Energies are electronic, with no zero-point energy unless they say so. PET-MAD ran with D3 dispersion. The slab is Ru32Si32, with its lowest 32 atoms held, in a cell of 0.97 nm² by 22.5 Å, with a dipole correction. Its k-mesh is 2×2 shifted for structures and 3×3 for energies, which are extrapolated from a Gaussian smearing of 0.2 eV. Each energy had a search for lower electronic states. rev-vdW-DF2's also tested for a magnet, and the other methods have spin only where it found one. In a bond or a structure the slab's atoms are marked (s) and the layer's (l), and z is from the slab's highest atom under the layer alone. Atoms count as bonded within 1.22 times the sum of their covalent radii plus 0.1 Å, and hollows of different stacking aren't told apart. Wavenumbers are with the slab held still, so by the reduced mass the stretch of a bond to one of its atoms is too low, by up to about half where that atom is much the lighter. The layer is held still too, so the stretch of a heavy atom's bond to one of its light atoms can be several times too low. The layer's copies are spectators, and whatever the equation names is added to them. Every structure has that same count, which stay whole on the slab but are arranged anew, and its energy is taken against the layer alone, as its own search arranged it, which needn't be the lowest way. What is added can squeeze the spectators into the rest of a small cell, which can cost more than on a wide face at this coverage. Only a metal atom that is added, bare or in a complex, may bond to spectators, and not if one of its ligands is their like. Any other bond to one counts as another species, and so as another step. Whether such a layer would form, or last at a process's temperature, isn't tested here.", "the_layer_alone_in_rev-vdW-DF2": {"copies_by_their_bonds": {"C to 1 Ru": 6}}, "known_errors": ["Against 9 binding energies of H, O and small molecules on Ru, Rh and Ir, derived from measurements, the mean absolute error was 0.33 eV (29% of the mean size) in rev-vdW-DF2, 0.49 (43%) in r²SCAN+rVV10, 0.33 (29%) in optB88-vdW and 0.29 (25%) in RPBE. In rev-vdW-DF2, all of them were too strong. RPBE's error is mostly that of NH₃ and two alkanes, which it binds too weakly or not at all. In rev-vdW-DF2, 7 differences between them of over 0.2 eV (0.61 on average) were 25% off, and 100% had the right sign. So rev-vdW-DF2 missed our pass mark (0.2 eV and 25%, with differences under 50% off and 85% right in sign). Trends between faces are barely tested. No measured case had a halogen, a precursor or a large ligand, or was on Mo or a compound.", "That check is of clean faces. Among spectators only two values were checked, water's binding among O on Ru and CO's barrier to burning among O on Rh (with 0.44 of a layer, against the measured 0.5), and the mean absolute error was 0.18 eV (20% of the mean size) in rev-vdW-DF2, 0.33 (37%) in r²SCAN+rVV10, 0.18 (21%) in optB88-vdW and 0.27 (30%) in RPBE. These are too few for a pass.", "A lower arrangement may exist. A fragment that is no step's reactant has seldom had such a start.", "Of 161 random states and tops on covered faces, a search twice as long from another seed found one lower by over 0.1 eV for 29 (18%), by 1.12 eV at most, and only a higher one for 25. It found one for 1 of the 2 that had none.", "In 14 random cases with no spin in the narrower cells, VASP's r²SCAN+rVV10 gave the saddles' heights over their two ends within 0.008 eV of this program's on average (1.0% of their mean size), and 0.04 eV at worst."], "search": "The learned potential PET-MAD relaxed 72 starts, and then 32 changes to the lowest. Some were set aside, as it bonded to a spectator (10 starts); it broke up (4 starts). Another learned potential relaxed the lowest again. DFT relaxed 2 of the proposed structures.", "reaction": "2 HI(g) + SiH4(g) → SiHI2* + 2.5 H2(g)", "its_energy_eV": {"covered": {"rev-vdW-DF2": -2.69, "r²SCAN+rVV10": -2.96, "optB88-vdW": -2.7, "RPBE": -0.82, "range": "2.14 eV, 93% of their mean size (0.27 eV without RPBE)", "signs": "agree"}, "clean": {"rev-vdW-DF2": -3.5, "r²SCAN+rVV10": -3.64, "optB88-vdW": -3.44, "RPBE": -2.15}}, "rise_from_the_clean_face_eV": {"rev-vdW-DF2": 0.81, "r²SCAN+rVV10": 0.68, "optB88-vdW": 0.74, "RPBE": 1.33, "range": "0.65 eV, 73% of their mean size (0.13 eV without RPBE)", "signs": "agree"}, "in_rev-vdW-DF2": {"bonded": "I to 1 Ru; Si to 1 Ru", "bonded_on_the_clean_face": "I to 1 Ru (×2); Si to 1 Ru", "bonds_to_the_slab_Å": {"I1–Ru(s)": [2.88], "Si2–Ru(s)": [2.38]}, "own_bonds_Å": {"I1–Si2": 2.58, "Si2–H3": 1.5, "Si2–I4": 2.48}, "bader_charge_e": 0.13, "bader_charges_e": {"I1": -0.32, "Si2": 1.51, "H3": -0.62, "I4": -0.44}, "work_function_eV": {"the_layer_alone": 5.67, "with_it": 5.47}, "wavenumbers_cm-1": "33 45 51 71 82 101 240 294 364 663 737 2125", "to_the_nearest_spectators_Å": ["H3–O(l) 2.80", "Si2–C(l) 3.22", "I1–C(l) 3.33"], "structure_Å": "I1 0.00 0.00 2.69; Si2 1.58 1.98 2.24; H3 0.86 3.05 2.99; I4 3.46 1.47 3.78; Ru(s) 0.23 -0.41 -0.15; Ru(s) 1.78 2.06 -0.13; O(l) -1.53 4.53 3.03; C(l) 3.28 4.69 1.83; C(l) -1.29 -2.94 1.83"}, "run_times": ["a search for a fragment's layers with the learned potential PET-MAD (92 atoms): 1,372 s on 16 vCPUs (AMD EPYC).", "anneals by molecular dynamics, and relaxations with a learned potential, and not DFT (76 atoms): 104 s on one shared H100.", "relaxations with a learned potential, and not DFT, 2 runs (76 to 80 atoms): 1 s each on one shared H100.", "rev-vdW-DF2 relaxation of a slab in our DFT code, 7 runs (76 to 80 atoms): 52 to 169 s each on 16 vCPUs (AMD EPYC, Intel Xeon).", "rev-vdW-DF2 single point on a slab in our DFT code, with a search for lower electronic states, 4 runs (76 to 80 atoms): 23 to 404 s each on 16 vCPUs (AMD EPYC, Intel Xeon).", "a search for a fragment's poses with the learned potential PET-MAD (68 atoms): 401 s on 16 vCPUs (AMD EPYC).", "a search for a fragment's poses among spectators with the learned potential PET-MAD (80 atoms): 308 s on 16 vCPUs (AMD EPYC).", "r²SCAN+rVV10 single point on a slab in our DFT code, with a search for lower electronic states, 2 runs (76 to 80 atoms): 67 to 113 s each on 16 vCPUs (AMD EPYC).", "optB88-vdW single point on a slab in our DFT code, with a search for lower electronic states, 2 runs (76 to 80 atoms): 42 to 44 s each on 16 vCPUs (AMD EPYC).", "RPBE single point on a slab in our DFT code, with a search for lower electronic states, 2 runs (76 to 80 atoms): 30 to 48 s each on 16 vCPUs (AMD EPYC, Intel Xeon).", "rev-vdW-DF2 force constants of an adsorbate by finite differences in our DFT code (80 atoms): 607 s on 16 vCPUs (Intel Xeon)."]}